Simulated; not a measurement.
{"formula": "Sr2Ag7Al12", "space_group": "P-6", "property": "relaxed structure and formation energy", "method": {"name": "r²SCAN", "program": "dft", "known_error": "On alloys and other crystals with few anions or none in our tests, it missed measured formation enthalpies by 0.05 eV per atom and volumes by 1.5% on average. Its competing phases and elements may have used any of our builds. Put on one zero, their energies agreed within 0.13 meV per atom in nine of ten, but about one magnetic run in fifty ended in another state."}, "notes": ["The hull is built from a list of measured and predicted phases of these elements, in the same method. Most of those were relaxed by a learned potential and then loosely by DFT, which in a few left the potential's cell as it was.", "In our tests the cohesive energies of 22 transition metals missed by 0.4 eV per atom on average, and a compound carries its elements' errors in proportion.", "The states at the Fermi level are averaged over about 0.1 eV.", "A label such as Sr1 counts that element's sites, in the structure's order.", "The formation energy is relative to fcc Sr (ferromagnetic in r²SCAN, unlike the real metal; the moments lower that metal by about 8 meV per Sr atom), fcc Ag and fcc Al.", "Our list of phases has no other structure of this formula, so none was compared."], "values": {"formation_energy_eV_per_atom": -0.128, "energy_above_hull_meV_per_atom": 57, "cohesive_energy_eV_per_atom": 3.31, "band_gap_eV": 0.0, "states_at_fermi_level_per_eV_per_atom": 0.34, "unenhanced_sommerfeld_coefficient_mJ_per_K2_per_mol_of_atoms": 0.8, "density_g_per_cm3": 5.22, "volume_Å3_per_atom": 18.98, "magnetic_order": "none", "dimensions_of_bonding": 3, "is_polar": false, "nearest_neighbours_Å": {"Ag–Al": 2.62, "Sr–Ag": 3.31, "Sr–Al": 3.38}, "neighbours": {"Sr1": "6 Ag at 3.31 Å and 12 Al (3 at 3.38, 3 at 3.49 and 6 at 3.53 Å)", "Sr2": "9 Al (6 at 3.39 and 3 at 3.66 Å) and 6 Ag at 3.45 Å", "Ag1": "9 Al (3 at 2.62 and 6 at 2.81 Å)", "Ag2": "7 Al at 2.65 to 2.77 Å, 1 Ag at 3.43 Å and 2 Sr at 3.45 Å", "Ag3": "7 Al at 2.63 to 2.73 Å and 2 Sr at 3.31 Å", "Al1": "4 Ag (2 at 2.63, 1 at 2.65 and 1 at 2.70 Å), 3 Al (1 at 2.82 and 2 at 2.96 Å) and 3 Sr (2 at 3.39 and 1 at 3.49 Å)", "Al2": "4 Ag (1 at 2.62, 2 at 2.63 and 1 at 2.69 Å), 7 Al at 2.82 to 3.32 Å and 1 Sr at 3.38 Å", "Al3": "4 Ag (1 at 2.64, 1 at 2.73 and 2 at 2.74 Å), 5 Al (3 at 2.91 and 2 at 2.96 Å) and 3 Sr (2 at 3.53 and 1 at 3.66 Å)", "Al4": "5 Ag (1 at 2.71, 2 at 2.77 and 2 at 2.81 Å) and 5 Al (1 at 2.91, 2 at 3.00 and 2 at 3.16 Å)"}, "lowest_mixture_of_other_formulas": [{"formula": "SrAg2Al3", "space_group": "P6/mmm", "share_of_atoms": 0.571, "formation_energy_eV_per_atom": -0.302, "structure_is_from": "Alexandria"}, {"formula": "AgAl", "space_group": "Pmmn", "share_of_atoms": 0.286, "formation_energy_eV_per_atom": -0.043, "structure_is_from": "Alexandria"}, {"formula": "Al", "share_of_atoms": 0.143}], "energy_above_that_mixture_meV_per_atom": 57}, "structure": {"cell": {"a": 10.387, "c": 4.267}, "sites": [["Sr", "1a", 0, 0, 0], ["Sr", "1d", "1/3", "2/3", 0.5], ["Ag", "1e", "2/3", "1/3", 0], ["Ag", "3j", 0.0411, 0.4561, 0], ["Ag", "3k", 0.251, 0.2349, 0.5], ["Al", "3j", 0.131, 0.7487, 0], ["Al", "3j", 0.3754, 0.1955, 0], ["Al", "3k", 0.0244, 0.2826, 0.5], ["Al", "3k", 0.55, 0.4186, 0.5]], "relaxed_in": "r²SCAN", "before_relaxation": {"source": "a calculated one from the Alexandria database", "space_group": "P-6", "cell": {"a": 10.526, "c": 4.265}, "sites": [["Sr", "1a", 0, 0, 0], ["Sr", "1d", "1/3", "2/3", 0.5], ["Ag", "1e", "2/3", "1/3", 0], ["Ag", "3j", 0.0474, 0.4574, 0], ["Ag", "3k", 0.2502, 0.2296, 0.5], ["Al", "3j", 0.1257, 0.7434, 0], ["Al", "3j", 0.3761, 0.1904, 0], ["Al", "3k", 0.0288, 0.2839, 0.5], ["Al", "3k", 0.5464, 0.418, 0.5]]}}, "notes_on_the_results": {"notes": ["DFT reaches this structure both by itself and after a learned potential has taken the relaxation's first steps. No distortion of lower symmetry was looked for, except any that an order of spins or orbitals brings, so the crystal may be unstable against one.", "No lower state came from starting with parallel spins."]}, "run_times": {"relaxation_and_ground_state": ["The learned potential PET-MAD, first guess at the structure, which DFT may not use (21 atoms): 21 s on 4 vCPUs (AMD EPYC).", "r²SCAN single point, 3 runs (21 atoms): from 25 s (128 k-points, light settings) to 54 s (54 k-points, spin-polarised) on 4 vCPUs (Intel Xeon), summing to 2.2 min.", "r²SCAN single point, 3 runs (21 atoms): from 16 s to 23 s (both of those: 128 k-points, spin-polarised, light settings) on 16 vCPUs (Intel Xeon), summing to 57 s.", "r²SCAN relaxation, 2 runs (21 atoms): 15 s (63 k-points, 5 steps) and 50 s (144 k-points, 9 steps) on 16 vCPUs (Intel Xeon).", "r²SCAN single point with band energies (21 atoms, 144 k-points, bands at 104 k-points): 64 s on 16 vCPUs (Intel Xeon).", "Together these used 60 vCPU-minutes."]}}